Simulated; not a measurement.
{"series": "Core levels after a step on β-Si₃N₄(0001) with 6.0 NH₂ and 6.0 NH per nm²: a precursor of Si binds at N–H and loses I as HI", "what_changes": "the rest of the precursor", "about": "These values are gathered from the members' own records, and the series may have further members that aren't given here. A pair of members is compared in the methods that have both. The methods disagree on it if two put it in opposite orders, each by more than any stated margin, and it's otherwise too close to tell if one is within that margin. Signs are counted likewise. A percentage is null where the mean size is within the margin. Agreement between methods doesn't show that they're right.", "quantities": [{"quantity": "Si 2p3/2 binding energy from the clean face's vacuum level, in eV", "methods_and_checks": ["Plane-wave PAW DFT in VASP 6.6.1, as the difference of total energies with and without a core hole, corrected on a surface for the hole's periodic images. Each functional takes the same structure, which r²SCAN+rVV10 in our DFT code relaxed, mostly from a learned potential's proposal. Each element's binding energies are tied to one measured line, so the functionals' agreement on their size shows little, and it's their changes between members that test them. The runs have a frozen core, and on our test molecules r²SCAN's 2p shifts of Al, Si, P and S were on average 6 to 7% larger than all-electron PySCF's, by up to 0.6 eV, and some metals' were off by as large a share or more. A small shift whose initial- and final-state parts nearly cancel can be off by a larger one. A member with unlike atoms of an element gives the sort that its note names. Unless the quantity names an element, that atom can be of another element from one member to the next, as the one that binds comes first. Outside metals each face has its own zero, its vacuum level, so a change of binding energy between faces includes that of their potentials, and spectra wouldn't show it as it stands. Members can differ in their site and coverage, and their own records have the known errors."], "members": [{"member": "SiH₂I₂", "note": "2p3/2 of Si in H2ISi, bonded to 2 H and I, and to N of the surface; its sort is unchecked against measurements", "r²SCAN": 105.66, "HSE06": 105.72, "PBEsol": 105.56}, {"member": "SiI₄", "note": "2p3/2 of Si in I3Si, bonded to 3 I, and to N of the surface; its sort is unchecked against measurements", "r²SCAN": 106.64, "HSE06": 106.77, "PBEsol": 106.51}], "agreement": {"margin": 0.1, "all methods": {"on_each_member's_sign": {"agree": 2, "disagree": 0}, "on_each_pair's_order": {"agree": 1, "disagree": 0}}, "HSE06 against r²SCAN": {"on_each_member's_sign": {"agree": 2, "disagree": 0}, "on_each_pair's_order": {"agree": 1, "disagree": 0}, "mean_difference": 0.095, "mean_absolute_difference_as_percent_of_the_mean_size": 0.1, "mean_absolute_difference_in_changes_between_members_as_percent_of_their_mean_size": 7.1}, "PBEsol against r²SCAN": {"on_each_member's_sign": {"agree": 2, "disagree": 0}, "on_each_pair's_order": {"agree": 1, "disagree": 0}, "mean_difference": -0.115, "mean_absolute_difference_as_percent_of_the_mean_size": 0.1, "mean_absolute_difference_in_changes_between_members_as_percent_of_their_mean_size": 3.1}}}, {"quantity": "I 3d5/2 binding energy from the clean face's vacuum level, in eV", "methods_and_checks": ["Plane-wave PAW DFT in VASP 6.6.1, as the difference of total energies with and without a core hole, corrected on a surface for the hole's periodic images. Each functional takes the same structure, which r²SCAN+rVV10 in our DFT code relaxed, mostly from a learned potential's proposal. Each element's binding energies are tied to one measured line, so the functionals' agreement on their size shows little, and it's their changes between members that test them. The runs have a frozen core, and on our test molecules r²SCAN's 2p shifts of Al, Si, P and S were on average 6 to 7% larger than all-electron PySCF's, by up to 0.6 eV, and some metals' were off by as large a share or more. A small shift whose initial- and final-state parts nearly cancel can be off by a larger one. A member with unlike atoms of an element gives the sort that its note names. Unless the quantity names an element, that atom can be of another element from one member to the next, as the one that binds comes first. Outside metals each face has its own zero, its vacuum level, so a change of binding energy between faces includes that of their potentials, and spectra wouldn't show it as it stands. Members can differ in their site and coverage, and their own records have the known errors."], "members": [{"member": "SiH₂I₂", "note": "3d5/2 of I in H2ISi, bonded to Si; its sort is unchecked against measurements", "r²SCAN": 624.49, "HSE06": 624.49, "PBEsol": 624.47}, {"member": "SiI₄", "note": "3d5/2 of I in I3Si, bonded to Si; its sort is unchecked against measurements", "r²SCAN": 624.59, "HSE06": 624.61, "PBEsol": 624.57}], "agreement": {"margin": 0.1, "all methods": {"on_each_member's_sign": {"agree": 2, "disagree": 0}, "on_each_pair's_order": {"agree": 0, "disagree": 0, "too_close_to_tell": 1}}, "HSE06 against r²SCAN": {"on_each_member's_sign": {"agree": 2, "disagree": 0}, "on_each_pair's_order": {"agree": 0, "disagree": 0, "too_close_to_tell": 1}, "mean_difference": 0.01, "mean_absolute_difference_as_percent_of_the_mean_size": 0.0, "mean_absolute_difference_in_changes_between_members_as_percent_of_their_mean_size": 20.0}, "PBEsol against r²SCAN": {"on_each_member's_sign": {"agree": 2, "disagree": 0}, "on_each_pair's_order": {"agree": 0, "disagree": 0, "too_close_to_tell": 1}, "mean_difference": -0.02, "mean_absolute_difference_as_percent_of_the_mean_size": 0.0, "mean_absolute_difference_in_changes_between_members_as_percent_of_their_mean_size": 0.0}}}, {"quantity": "shift from the substrate's own line, of a surface atom that the species has changed, in eV", "methods_and_checks": ["Plane-wave PAW DFT in VASP 6.6.1, as the difference of total energies with and without a core hole, corrected on a surface for the hole's periodic images. Each functional takes the same structure, which r²SCAN+rVV10 in our DFT code relaxed, mostly from a learned potential's proposal. Each element's binding energies are tied to one measured line, so the functionals' agreement on their size shows little, and it's their changes between members that test them. The runs have a frozen core, and on our test molecules r²SCAN's 2p shifts of Al, Si, P and S were on average 6 to 7% larger than all-electron PySCF's, by up to 0.6 eV, and some metals' were off by as large a share or more. A small shift whose initial- and final-state parts nearly cancel can be off by a larger one. A member with unlike atoms of an element gives the sort that its note names. Unless the quantity names an element, that atom can be of another element from one member to the next, as the one that binds comes first. Outside metals each face has its own zero, its vacuum level, so a change of binding energy between faces includes that of their potentials, and spectra wouldn't show it as it stands. Members can differ in their site and coverage, and their own records have the known errors."], "members": [{"member": "SiH₂I₂", "note": "1s of surface N bonded to H and Si, and to Si of the species; its sort is unchecked against measurements", "r²SCAN": 1.13, "HSE06": 1.14, "PBEsol": 1.07}, {"member": "SiI₄", "note": "1s of surface N bonded to H and Si, and to Si of the species; its sort is unchecked against measurements", "r²SCAN": 1.21, "HSE06": 1.22, "PBEsol": 1.15}], "agreement": {"margin": 0.1, "all methods": {"on_each_member's_sign": {"agree": 2, "disagree": 0}, "on_each_pair's_order": {"agree": 0, "disagree": 0, "too_close_to_tell": 1}}, "HSE06 against r²SCAN": {"on_each_member's_sign": {"agree": 2, "disagree": 0}, "on_each_pair's_order": {"agree": 0, "disagree": 0, "too_close_to_tell": 1}, "mean_difference": 0.01, "mean_absolute_difference_as_percent_of_the_mean_size": 0.9, "mean_absolute_difference_in_changes_between_members_as_percent_of_their_mean_size": null}, "PBEsol against r²SCAN": {"on_each_member's_sign": {"agree": 2, "disagree": 0}, "on_each_pair's_order": {"agree": 0, "disagree": 0, "too_close_to_tell": 1}, "mean_difference": -0.06, "mean_absolute_difference_as_percent_of_the_mean_size": 5.1, "mean_absolute_difference_in_changes_between_members_as_percent_of_their_mean_size": null}}}]}